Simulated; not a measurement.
{"formula": "Ba3Sr7Ga4", "space_group": "C2/m", "property": "relaxed structure and formation energy", "method": {"name": "r²SCAN", "program": "dft", "known_error": "On alloys and other crystals with few anions or none in our tests, it missed measured formation enthalpies by 0.05 eV per atom and volumes by 1.5% on average. Its competing phases and elements may have used any of our builds. Put on one zero, their energies agreed within 0.13 meV per atom in nine of ten, but about one magnetic run in fifty ended in another state."}, "notes": ["A learned potential took the relaxation's first steps, and DFT finished it. No distortion of lower symmetry was looked for, except any that an order of spins or orbitals brings, so the crystal may be unstable against one.", "The hull is built from a list of measured and predicted phases of these elements, in the same method. Most of those were relaxed by a learned potential and then loosely by DFT, which in a few left the potential's cell as it was.", "The states at the Fermi level are averaged over about 0.1 eV.", "A label such as Ba1 counts that element's sites, in the structure's order.", "The formation energy is relative to bcc Ba, fcc Sr (ferromagnetic in r²SCAN, unlike the real metal; the moments lower that metal by about 8 meV per Sr atom) and α-Ga.", "Our list of phases has no other structure of this formula, so none was compared."], "caution": "Some of these results are doubtful; see the notes after them.", "structure": {"cell": {"a": 19.64, "b": 5.579, "c": 12.918, "beta": 125.46}, "sites": [["Ba", "2a", 0, 0, 0], ["Ba", "4i", 0.3074, 0, 0.2888], ["Sr", "2c", 0, 0, 0.5], ["Sr", "4i", 0.171, 0, 0.4098], ["Sr", "4i", 0.305, 0, 0.9587], ["Sr", "4i", 0.4905, 0, 0.7321], ["Ga", "4i", 0.1024, 0, 0.8292], ["Ga", "4i", 0.3187, 0, 0.7208]], "relaxed_in": "r²SCAN", "before_relaxation": {"source": "a calculated one from the Alexandria database", "space_group": "C2/m", "cell": {"a": 19.926, "b": 5.534, "c": 12.762, "beta": 124.42}, "sites": [["Ba", "2a", 0, 0, 0], ["Ba", "4i", 0.3084, 0, 0.2957], ["Sr", "2c", 0, 0, 0.5], ["Sr", "4i", 0.1691, 0, 0.4146], ["Sr", "4i", 0.3055, 0, 0.9588], ["Sr", "4i", 0.4937, 0, 0.7332], ["Ga", "4i", 0.1059, 0, 0.8303], ["Ga", "4i", 0.3233, 0, 0.7211]]}}, "values": {"formation_energy_eV_per_atom": -0.226, "energy_above_hull_meV_per_atom": 75, "cohesive_energy_eV_per_atom": 2.37, "band_gap_eV": 0.0, "states_at_fermi_level_per_eV_per_atom": 0.7, "unenhanced_sommerfeld_coefficient_mJ_per_K2_per_mol_of_atoms": 1.65, "density_g_per_cm3": 3.76, "volume_Å3_per_atom": 41.17, "magnetic_order": "ferromagnetic", "kind_of_order_is_decided_in_this_method": true, "net_moment_μB_per_formula_unit": 1.87, "dimensions_of_bonding": 3, "is_polar": false, "nearest_neighbours_Å": {"Sr–Ga": 3.24, "Ba–Ga": 3.68}, "neighbours": {"Ba1": "2 Ga at 3.75 Å (180° apart) and 10 Sr (2 at 4.32, 4 at 4.36 and 4 at 4.51 Å) [4 more Ga at 4.31 Å]", "Ba2": "4 Ga (2 at 3.68 and 2 at 4.05 Å) and 10 Sr at 3.81 to 4.67 Å", "Sr1": "2 Ga at 3.49 Å (180° apart), 6 Sr (2 at 4.14 and 4 at 4.18 Å) and 4 Ba at 4.19 Å [distorted cuboctahedron]", "Sr2": "3 Ga (1 at 3.32 and 2 at 3.33 Å), 5 Sr (4 at 3.80 and 1 at 4.14 Å) and 4 Ba (1 at 3.81, 1 at 4.32 and 2 at 4.61 Å) [1 more Ga at 4.37 Å]", "Sr3": "4 Ga (1 at 3.24, 1 at 3.30 and 2 at 3.58 Å), 3 Sr (1 at 3.67 and 2 at 4.03 Å) and 5 Ba (2 at 3.83, 1 at 4.24 and 2 at 4.51 Å)", "Sr4": "3 Ga (1 at 3.29 and 2 at 3.31 Å), 5 Sr (1 at 3.67, 2 at 3.80 and 2 at 4.18 Å) and 4 Ba (1 at 4.13, 2 at 4.36 and 1 at 4.67 Å)", "Ga1": "6 Sr at 3.30 to 3.58 Å and 3 Ba (1 at 3.75 and 2 at 4.05 Å)", "Ga2": "5 Sr at 3.24 to 3.33 Å and 2 Ba at 3.68 Å"}, "lowest_mixture_of_other_formulas": [{"formula": "Sr8Ga7", "space_group": "P2_13", "share_of_atoms": 0.612, "formation_energy_eV_per_atom": -0.481, "structure_is_from": "the Materials Project"}, {"formula": "Ba13Sr2", "space_group": "P-1", "share_of_atoms": 0.238, "formation_energy_eV_per_atom": -0.022, "structure_is_from": "Alexandria"}, {"formula": "BaSr17", "space_group": "C2/m", "share_of_atoms": 0.15, "formation_energy_eV_per_atom": -0.006, "structure_is_by_analogy": true}], "energy_above_that_mixture_meV_per_atom": 75}, "notes_on_the_results": {"notes": ["DFT often gives a metal weak moments that the real one lacks, so this one's may not be real."]}, "run_times": {"relaxation_and_ground_state": ["The learned potential PET-MAD, first guess at the structure, which DFT may not use (14 atoms): 15 s on 4 vCPUs (Intel Xeon).", "r²SCAN single point, 2 runs (14 atoms): 18 s (60 k-points, light settings) and 48 s (24 k-points, spin-polarised) on 4 vCPUs.", "r²SCAN single point, 14 runs (spin-polarised, light settings): from 15 s (14 atoms, 60 k-points) to 2.5 min (28 atoms, 40 k-points) on 16 vCPUs, summing to 14 min.", "r²SCAN relaxation, 5 runs (spin-polarised): from 57 s (14 atoms, 160 k-points, 2 steps) to 16 min (56 atoms, 48 k-points, 5 steps) on 16 vCPUs (AMD EPYC), summing to 31 min.", "r²SCAN single point with band energies, 3 runs (14 atoms, 192 k-points, spin-polarised): from 58 s (bands at 38 k-points) to 92 s (bands at 138 k-points) on 16 vCPUs (AMD EPYC), summing to 3.6 min.", "Together these used 13 vCPU-hours."]}}